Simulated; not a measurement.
{"formula": "Mg3IrPt2In3", "space_group": "P-62m", "property": "optical response and colour of a metal", "method": {"name": "r²SCAN", "program": "dft", "known_error": "In our tests on 21 metals, its reflectance near 633 nm missed the measured one by 4 percentage points in the median, but by 19 to 28 in copper, TiN and AuAl₂, and in an earlier test by 38 in VN."}, "notes": ["The spectrum is that of independent particles, without local fields or spin–orbit coupling. The free electrons' damping isn't calculated, but taken as 0.1 eV. The transitions between bands are smeared by 0.1 eV, and their lifetimes, which would smooth peaks and dips, are left out.", "A reflectance is a flat surface's at normal incidence, and the colour is that of its mirror reflection in daylight. They and ε are means over polarisations. The film is free-standing and has that mean ε, and the sunlight is AM1.5G. The sphere is far smaller than the wavelength, and a value for a range is a mean over photon energy.", "The lowest plasmon is taken as the first energy at which ε₁ rises through zero with an ε₂ under 2, or under 5 if that zero is sharp. The strongest peak of energy loss can lie far higher. Over 8 eV ε₁ often grazes zero, so the plasmon can be many eV wide, and another zero could have counted. Its energy hasn't been tested against measurement."], "structure": {"cell": {"a": 7.598, "c": 3.324}, "sites": [["Mg", "3f", 0.3866, 0, 0], ["Ir", "1a", 0, 0, 0], ["Pt", "2d", "1/3", "2/3", 0.5], ["In", "3g", 0.7178, 0, 0.5]], "relaxed_in": "r²SCAN", "starting_structure": "a calculated one from the Alexandria database"}, "values": {"unscreened_plasma_energy_of_free_electrons_eV": 4.64, "least_unscreened_plasma_energy_over_polarisations_eV": 4.32, "polarisation_of_plasmon_and_onset": "none, as they are those of the mean ε", "lowest_plasmon_eV": 13.33, "interband_onset_eV": null, "reflectance_percent": {"450 nm": 52, "550 nm": 60, "633 nm": 69, "650 nm": 70}, "permittivity_at_633_nm": {"ε1": -13, "ε2": 15}, "interband_ε2": {"0.5 eV": 78, "0.75 eV": 43, "1 eV": 31, "1.25 eV": 30, "1.5 eV": 28, "2 eV": 14, "3 eV": 8.5, "5 eV": 6.6}, "plasmonic_quality_−ε1/ε2_at_633_nm": 0.83, "colour_CIELAB": {"L*": 83, "a*": 4, "b*": 8, "C*": 9}, "sunlight_absorbed_by_an_opaque_piece_percent": 34, "daylight_through_a_10_nm_film_percent": 33, "width_of_hyperbolic_range_eV": 0.0, "absorption_of_a_small_sphere_in_water_um2_per_um3": {"400 to 700 nm": 23, "700 to 1350 nm": 4.4}, "mean_interband_ε2_from_800_to_2500_nm": 38}, "ground_state": {"method": "r²SCAN", "program": "dft", "energy_above_hull_meV_per_atom": 57, "magnetic_order": "none"}, "notes_on_the_results": {"notes": ["The free electrons' plasma energy is 4.64 eV (4.8 across c and 4.3 along c). The mean ε₁ first rises through zero at 3.31 eV, but with an ε₂ of 7.7 that is too damped to count as a plasmon. The lowest zero that is sharp, or has little loss, is the plasmon at 13.33 eV. By axis, the lowest plasmons are: none under 8 eV (a zero at 3.24 eV is too damped) across c and 6.80 eV (a zero at 2.25 eV is too damped) along c.", "Up to 8 eV, the mean ε₂ of the transitions between bands has local peaks of 11 at 3.7 eV and 5.1 at 7.0 eV. It is already over 1 at 0.3 eV, the lowest energy that is looked at, so no onset is given. A clear window, in which it stays under 1 just above the plasmon, is looked for only where the plasmon lies under 5 eV.", "At 633 nm, by axis, ε is −16 + 14i across c and −6.8 + 17i along c. Depending on the polarisation, it reflects 74% across c and 60% along c, a contrast of 14 points.", "Between 0.5 and 5 eV, a small sphere of it in water absorbs with its most prominent peak at 3.20 eV, where its cross-section for each volume is 41 μm² per μm³ and ε is −3.5 + 8.4i for the polarisation that absorbs most. By 5 eV that cross-section has risen further, to 77. The sphere's plasmon needs ε₁ near −3.5 and a small ε₂.", "From 3.24 eV to 3.66 eV, ε₁ is negative for one polarisation and positive for another, and that is the widest of several such stretches. But to count as hyperbolic it has to be larger in size than ε₂ in both, and no such range is 0.05 eV wide. Within that stretch it comes nearest at 3.34 eV, where ε is 1.2 + 7.7i across c and −1.2 + 8.5i along c."]}, "run_times": {"this_property": ["r²SCAN single point with independent-particle optics (9 atoms, 468 k-points, 127 bands, k·p interpolation between the k-points): 93 s on 4 vCPUs (AMD EPYC)."]}}